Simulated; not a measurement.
{"title": "Ti dissolved in Ru", "series": ["Guests in Ru, on the host's site", "Ti in elemental metals, on the host's site"], "method": "Plane-wave PAW DFT in our DFT code, in a neutral periodic cell of the ideal crystal, of fixed size, at 0 K, with no zero-point energy or spin–orbit coupling. The learned potential PET-OMat-S 1.0 proposed starting structures, and gives none of the values. r²SCAN relaxed them with quicker settings: a 3×3×2 k-mesh, a smearing of 0.2 eV, coarser grids, larger cores for a host's late metals, and plane waves that fade out around 390 eV. r²SCAN's energies are single points at those structures, on a 6×6×5 mesh (interpolated from a coarser one) with that cutoff at 450 eV and a search for lower electronic and magnetic states, and are extrapolated from a smearing of 0.1 eV to none. PBEsol, RPBE and optB86b-vdW gave single points on the coarse mesh, with spin only where r²SCAN has moments and with those structures stretched to each one's own lattice, and take r²SCAN's correction for the mesh.", "definitions": "A solution energy is that of putting one guest atom in the crystal, and is positive where that costs energy. The guest comes from hexagonal close-packed Ti. A removed host atom joins the host. A relaxation volume is by how much the defect would swell the crystal at a fixed shape (which the bulk modulus also assumes), from the cell's pressure. The strain energy is roughly what that swelling would take off the solution energy, and hasn't been taken off. A route's highest saddle includes the making of any vacancy, and so is its activation energy in equilibrium, along its easiest direction. Routes and sites that aren't listed aren't compared, and may be lower.", "known_errors": "These solution energies haven't been checked against measurements. In metals, solutes' activation energies by vacancies were on average 6% off the measured ones, and their differences 74%. That misses our mark for the differences. In tests, a final mesh 1.6 times as dense moved 9 solution energies by 0.03 eV on average (0.9% of their size, and 0.06 eV at most). Cells of twice the size moved 15 solution energies by 0.05 eV on average (1.4% of their size, and 0.19 eV at most). VASP in our DFT code's place moved 9 solution energies by 0.01 eV on average (0.3% of their size, and 0.03 eV at most).", "host": {"name": "Ru", "structure": "hexagonal close-packed", "space_group": "P6_3/mmc (194)", "r²SCAN lattice constants, Å": [2.704, 2.704, 4.263], "r²SCAN bulk modulus, GPa": 338, "supercell": "96 sites, at least 10.82 Å from their images"}, "sites": {"on the Ru site": {"solution energy, eV": {"r²SCAN": -1.18, "PBEsol": -1.06, "RPBE": -1.04, "optB86b-vdW": -1.1}, "agreement": "r²SCAN, PBEsol, RPBE and optB86b-vdW put it from -1.18 to -1.04 eV, a spread of 12% of r²SCAN's value.", "in r²SCAN": {"guest's nearest atoms' distances, Å": {"Ru": [2.66, 2.66, 2.66, 2.66, 2.66, 2.66, 2.73, 2.73, 2.73, 2.73, 2.73, 2.73]}, "guest's Bader charge, e": 1.45, "guest's Bader volume, Å³": 8.7, "guest's moment, μB": 0.0, "relaxation volume, Å³": 1.8, "those distances in the perfect crystal, Å": {"Ru": [2.64, 2.64, 2.64, 2.64, 2.64, 2.64, 2.7, 2.7, 2.7, 2.7, 2.7, 2.7]}, "guest's distance from the site, Å": 0.0, "largest move of a host atom, Å": 0.02, "strain energy of the fixed cell, eV": 0.0, "atoms around the guest (x y z from it, Å)": "Ru 1.36 -0.78 -2.14; Ru -1.36 -0.78 -2.14; Ru 0.00 1.57 -2.14; Ru -1.36 -0.78 2.15; Ru 1.36 -0.78 2.15; Ru 0.00 1.57 2.15; Ru 1.36 -2.36 0.00; Ru -1.36 -2.36 0.00; Ru -2.73 0.01 0.00; Ru 2.73 0.01 0.00; Ru -1.37 2.36 0.00; Ru 1.37 2.36 0.00"}}}, "compared": {"each route's highest saddle over the guest on its lowest site, eV": {"by vacancies": {"r²SCAN": 5.01, "PBEsol": 5.29, "RPBE": 4.66, "optB86b-vdW": 5.04}}}, "run_times": ["r²SCAN relaxation of the perfect supercell, in our DFT code (96 atoms): 94 s on 16 vCPUs (AMD EPYC).", "r²SCAN single points at the full cutoff, on the fine mesh with a search for lower electronic states, and on the coarse mesh, in our DFT code, 2 runs (96 atoms): 882 to 1,729 s each on 16 vCPUs (AMD EPYC).", "single points in PBEsol, RPBE, optB86b-vdW, in our DFT code, 2 runs (96 atoms): 190 to 377 s each on 8 vCPUs (AMD EPYC, Intel Xeon).", "relaxations of a reference crystal or molecule in each functional, in our DFT code, 4 runs (2 atoms): 6 to 13 s each on 8 vCPUs (AMD EPYC).", "a search for single sites' forms with the learned potential PET-OMat-S 1.0, which only proposes structures (96 atoms): 58 s on 4 vCPUs (AMD EPYC).", "r²SCAN relaxations of one site, in our DFT code (96 atoms): 296 s on 8 vCPUs (AMD EPYC)."]}